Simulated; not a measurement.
{"formula": "SrNi6Cu6", "space_group": "Immm", "property": "optical response and colour of a metal", "method": {"name": "r²SCAN", "program": "dft", "known_error": "In our tests on 21 metals, its reflectance near 633 nm missed the measured one by 4 percentage points in the median, but by 19 to 28 in copper, TiN and AuAl₂, and in an earlier test by 38 in VN."}, "notes": ["The spectrum is that of independent particles, without local fields or spin–orbit coupling. The free electrons' damping isn't calculated, but taken as 0.1 eV. The transitions between bands are smeared by 0.1 eV, and their lifetimes, which would smooth peaks and dips, are left out.", "A reflectance is a flat surface's at normal incidence, and the colour is that of its mirror reflection in daylight. They and ε are means over polarisations. The film is free-standing and has that mean ε, and the sunlight is AM1.5G. The sphere is far smaller than the wavelength, and a value for a range is a mean over photon energy.", "r²SCAN puts the filled d bands of Cu too high, so any transitions from them begin too low, in a true metal by some tenths of an eV.", "The lowest plasmon is taken as the first energy at which ε₁ rises through zero with an ε₂ under 2, or under 5 if that zero is sharp. The strongest peak of energy loss can lie far higher. Over 8 eV ε₁ often grazes zero, so the plasmon can be many eV wide, and another zero could have counted. Its energy hasn't been tested against measurement."], "values": {"unscreened_plasma_energy_of_free_electrons_eV": 3.75, "least_unscreened_plasma_energy_over_polarisations_eV": 2.95, "polarisation_of_plasmon_and_onset": "along a", "lowest_plasmon_eV": 8.87, "interband_onset_eV": null, "reflectance_percent": {"450 nm": 52, "550 nm": 55, "633 nm": 58, "650 nm": 59}, "permittivity_at_633_nm": {"ε1": -5.2, "ε2": 17}, "interband_ε2": {"0.5 eV": 86, "0.75 eV": 52, "1 eV": 35, "1.25 eV": 30, "1.5 eV": 23, "2 eV": 17, "3 eV": 12, "5 eV": 6.7}, "plasmonic_quality_−ε1/ε2_at_633_nm": 0.3, "colour_CIELAB": {"L*": 79, "a*": 0, "b*": 3, "C*": 3}, "sunlight_absorbed_by_an_opaque_piece_percent": 37, "daylight_through_a_10_nm_film_percent": 27, "width_of_hyperbolic_range_eV": 0.0, "absorption_of_a_small_sphere_in_water_um2_per_um3": {"400 to 700 nm": 18, "700 to 1350 nm": 5.1}, "mean_interband_ε2_from_800_to_2500_nm": 41}, "structure": {"cell": {"a": 4.705, "b": 8.327, "c": 8.389}, "sites": [["Sr", "2a", 0, 0, 0], ["Ni", "4j", 0.5, 0, 0.2388], ["Ni", "8k", 0.25, 0.25, 0.25], ["Cu", "4g", 0, 0.3564, 0], ["Cu", "4h", 0, 0.269, 0.5], ["Cu", "4i", 0, 0, 0.3535]], "relaxed_in": "r²SCAN", "starting_structure": "a calculated one from the Alexandria database"}, "ground_state": {"method": "r²SCAN", "program": "dft", "energy_above_hull_meV_per_atom": 71, "magnetic_order": "none"}, "notes_on_the_results": {"notes": ["The free electrons' plasma energy is 3.75 eV (4.2 along a, 4.0 along b and 3.0 along c). The plasmon is given for light polarised along a, where the crystal conducts best. With the transitions between bands, the lowest plasmon lies at 8.87 eV, where that polarisation's ε₁ rises through zero and ε₂, with the free electrons' part, is 1.7. By axis, the lowest plasmons are: none under 8 eV along a, none under 8 eV along b and 7.97 eV (a zero at 0.65 eV is too damped) along c.", "For light polarised along a, the ε₂ of the transitions between bands is already over 1 at 0.3 eV, the lowest energy that is looked at, so no onset is given. A clear window, in which it stays under 1 just above the plasmon, is looked for only where the plasmon lies under 5 eV.", "At 633 nm, depending on the polarisation, it reflects 58% along a, 56% along b and 59% along c, a contrast of 3 points.", "The absorption of a small sphere of it in water has no strong, clear peak between 0.5 and 5 eV, but rises to 78 μm² per μm³ by 5 eV. The sphere's plasmon needs ε₁ near −3.5 and a small ε₂.", "From 0.65 eV to 0.78 eV, ε₁ is negative for one polarisation and positive for another. But to count as hyperbolic it has to be larger in size than ε₂ in both, and no such range is 0.05 eV wide. Within that stretch it comes nearest at 0.72 eV, where ε is −59 + 56i along a, −48 + 60i along b and 2.1 + 58i along c."]}, "run_times": {"this_property": ["r²SCAN single point with independent-particle optics (13 atoms, 360 k-points, 206 bands, k·p interpolation between the k-points): 5.8 min on 4 vCPUs (Intel Xeon)."]}}